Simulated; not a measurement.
{"formula": "VOBr2", "space_group": "Immm", "property": "electric field gradients and quadrupole couplings", "method": {"name": "r²SCAN+U+rVV10 (U = 1 eV on V)", "program": "dft", "known_error": "In our tests on 74 crystals, none a known magnet or with a U, 83 quadrupole couplings lay typically 10% from the measured ones, but small ones can be far off, and in four salts with nearly degenerate d orbitals Fe's Mössbauer splittings were mostly 1.6 to 3 times too large."}, "notes": ["The gradients are for atoms at rest. Vzz is the tensor's principal value of largest size. A coupling is the size of eQVzz/h, for the isotope's tabulated quadrupole moment Q (Stone, IAEA, INDC(NDS)-0833, 2021).", "The gradients are those of the magnetic state, whose order, uneven filling of the orbitals or slight distortion can give a site a gradient or an asymmetry that the structure's symmetry forbids. Where it makes a site's atoms differ, the largest is given. An NQR line leaves out the hyperfine field of that order, which would split it.", "The remaining notes are on the crystal's structure and ground state.", "A real form can lie above another if it is made at high pressure or temperature. DFT can also misrank two forms, as r²SCAN puts rutile above anatase, and hcp Co above bcc.", "In our tests on five chlorides and bromides, the gap in r²SCAN with a U was up to 1.5 eV too narrow.", "r²SCAN+U+rVV10 can choose the wrong magnetic order, or give one to a crystal that really has none.", "A U can give moments to a compound with one d electron that really has none, as it does the metal SrVO₃, and VO₂, whose ions really pair."], "caution": "The crystal's structure or ground state is in some doubt; see the notes after the results.", "structure": {"cell": {"a": 3.587, "b": 3.651, "c": 12.743}, "sites": [["V", "2a", 0, 0, 0], ["O", "2b", 0, 0.5, 0.5], ["Br", "4j", 0.5, 0, 0.3606]], "relaxed_in": "r²SCAN+U+rVV10 (U = 1 eV on V)", "starting_structure": "a calculated one from the Materials Project"}, "values": {"sites": {"V": {"Vzz_1e21_V_per_m2": -9.72, "asymmetry": 0.04, "isotope": "51V", "quadrupole_coupling_size_MHz": 12.2, "highest_NQR_line_MHz": 2.62}, "O": {"Vzz_1e21_V_per_m2": -0.75, "asymmetry": 0.07, "isotope": "17O", "quadrupole_coupling_size_MHz": 0.463, "highest_NQR_line_MHz": 0.139}, "Br": {"Vzz_1e21_V_per_m2": -22.9, "asymmetry": 0.26, "Vzz_axis": "along a", "isotope": "79Br", "quadrupole_coupling_size_MHz": 171, "highest_NQR_line_MHz": 86.5}}}, "ground_state": {"method": "r²SCAN+U+rVV10", "program": "dft", "energy_above_hull_meV_per_atom": 26, "magnetic_order": "ferromagnetic", "kind_of_order_is_decided_in_this_method": false}, "notes_on_the_results": {"notes": ["By Löwdin's projections, Br's p orbital along the axis of Vzz holds 1.88 electrons, and the two across it 1.71 each on average. These counts move charge from anions to cations, so they compare only between sites with like neighbours, and to about 0.03 electron. In our tests an imbalance of under 0.2 electron followed the gradient poorly.", "The remaining notes are on the crystal's structure and ground state.", "The crystal lies 26 meV per atom above another structure of this formula, one built by analogy with a form of NbOBr₂, in space group Imm2.", "The magnetic order is undecided, since the lowest states are too close to rank with confidence.", "The electrons with a U may settle in several states, and this is the lowest that a search found in this cell."]}, "run_times": {"this_property": ["r²SCAN+U+rVV10 single point with electric field gradients (4 atoms, 480 k-points, spin-polarised): 22 s on 4 vCPUs (AMD EPYC).", "r²SCAN+U+rVV10 single point (4 atoms, 480 k-points, spin-polarised): 24 s on 4 vCPUs (AMD EPYC).", "Together these used 3.1 vCPU-minutes."]}}